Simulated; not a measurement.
{"formula": "BaSr2CrF8", "space_group": "P-1", "property": "infrared spectrum", "method": {"name": "r²SCAN+U (U = 1 eV on Cr), from the harmonic vibrations at Γ and the Born charges, with those charges from Berry phases, and with the electronic permittivity in HSE06", "program": "dft", "known_error": "In our tests of r²SCAN on 200 measured infrared and Raman lines of 41 crystals, half of the frequencies were within 1.6% and nine in ten within 7%, soft ones worst, but no intensity was compared with a measurement; none of those tests was on a magnet."}, "notes": ["In our tests HSE06's electronic permittivity was 5% below the measured one in MnO, and 7 to 25% below PBEsol+U's in four oxides.", "By symmetry, the optical modes are 15Ag, seen in Raman spectra alone; and 18Au, seen in infrared spectra alone.", "Only a few kinds of bond are examined in naming a mode's motion, so it may also stretch others.", "The lines are at their harmonic, transverse frequencies. Stability away from Γ wasn't calculated. Intensities are areas, averaged over directions and for a mole of the formula as it's written. A relative one has the largest as 100, and is null where symmetry forbids the line. Only the main shares of the kinetic energy are given.", "The remaining notes are on the crystal's structure and ground state.", "In our tests on five chlorides and bromides, the gap in r²SCAN with a U was up to 1.5 eV too narrow. We have tested no fluoride, whose gap may be several eV too narrow.", "r²SCAN+U can choose the wrong magnetic order, or give one to a crystal that really has none."], "caution": "The crystal's structure or ground state is in some doubt; see the notes after the results.", "values": {"infrared_active_lines": 18, "strongest_line_cm-1": 252, "its_intensity_km_per_mol": 386, "total_intensity_km_per_mol": 2628, "highest_polar_longitudinal_frequency_cm-1": 522, "lines": [{"frequency_cm-1": 82, "symmetry": "Ag", "relative_intensity": null, "raman_active": true, "kinetic_energy": "Sr 85%"}, {"frequency_cm-1": 83, "symmetry": "Au", "relative_intensity": 7, "raman_active": false, "kinetic_energy": "Ba 37%, Cr 32%, F 28%"}, {"frequency_cm-1": 92, "symmetry": "Au", "relative_intensity": 14, "raman_active": false, "kinetic_energy": "F 32%, Ba 30%, Cr 22%"}, {"frequency_cm-1": 101, "symmetry": "Ag", "relative_intensity": null, "raman_active": true, "kinetic_energy": "Sr 57%, F 43%"}, {"frequency_cm-1": 103, "symmetry": "Au", "relative_intensity": 8, "raman_active": false, "kinetic_energy": "F 39%, Ba 34%, Cr 15%"}, {"frequency_cm-1": 115, "symmetry": "Au", "relative_intensity": 10, "raman_active": false, "kinetic_energy": "F 36%, Sr 24%, Ba 22%"}, {"frequency_cm-1": 120, "symmetry": "Au", "relative_intensity": 6, "raman_active": false, "kinetic_energy": "Sr 38%, Ba 35%, Cr 16%"}, {"frequency_cm-1": 127, "symmetry": "Ag", "relative_intensity": null, "raman_active": true, "kinetic_energy": "F 74%, Sr 26%", "motion": "turns CrF₄ groups"}, {"frequency_cm-1": 156, "symmetry": "Ag", "relative_intensity": null, "raman_active": true, "kinetic_energy": "F 65%, Sr 35%"}, {"frequency_cm-1": 159, "symmetry": "Au", "relative_intensity": 25, "raman_active": false, "kinetic_energy": "F 83%"}, {"frequency_cm-1": 168, "symmetry": "Au", "relative_intensity": 53, "raman_active": false, "kinetic_energy": "F 53%, Cr 20%"}, {"frequency_cm-1": 173, "symmetry": "Ag", "relative_intensity": null, "raman_active": true, "kinetic_energy": "F 62%, Sr 38%"}, {"frequency_cm-1": 177, "symmetry": "Au", "relative_intensity": 12, "raman_active": false, "kinetic_energy": "F 38%, Sr 37%, Ba 18%"}, {"frequency_cm-1": 189, "symmetry": "Au", "relative_intensity": 69, "raman_active": false, "kinetic_energy": "F 77%, Sr 18%"}, {"frequency_cm-1": 195, "symmetry": "Ag", "relative_intensity": null, "raman_active": true, "kinetic_energy": "F 77%, Sr 23%"}, {"frequency_cm-1": 210, "symmetry": "Ag", "relative_intensity": null, "raman_active": true, "kinetic_energy": "F 95%", "motion": "turns CrF₄ groups"}, {"frequency_cm-1": 216, "symmetry": "Au", "relative_intensity": 53, "raman_active": false, "kinetic_energy": "F 78%", "motion": "bends CrF₄ groups"}, {"frequency_cm-1": 223, "symmetry": "Ag", "relative_intensity": null, "raman_active": true, "kinetic_energy": "F 92%"}, {"frequency_cm-1": 240, "symmetry": "Au", "relative_intensity": 36, "raman_active": false, "kinetic_energy": "F 78%"}, {"frequency_cm-1": 244, "symmetry": "Ag", "relative_intensity": null, "raman_active": true, "kinetic_energy": "F 97%"}, {"frequency_cm-1": 252, "symmetry": "Au", "relative_intensity": 100, "raman_active": false, "kinetic_energy": "F 82%"}, {"frequency_cm-1": 267, "symmetry": "Au", "relative_intensity": 59, "raman_active": false, "kinetic_energy": "F 85%"}, {"frequency_cm-1": 273, "symmetry": "Ag", "relative_intensity": null, "raman_active": true, "kinetic_energy": "F 92%", "motion": "bends CrF₄ groups"}, {"frequency_cm-1": 283, "symmetry": "Au", "relative_intensity": 32, "raman_active": false, "kinetic_energy": "F 91%"}, {"frequency_cm-1": 297, "symmetry": "Ag", "relative_intensity": null, "raman_active": true, "kinetic_energy": "F 99%"}, {"frequency_cm-1": 310, "symmetry": "Au", "relative_intensity": 39, "raman_active": false, "kinetic_energy": "F 91%"}, {"frequency_cm-1": 314, "symmetry": "Ag", "relative_intensity": null, "raman_active": true, "kinetic_energy": "F 92%"}, {"frequency_cm-1": 318, "symmetry": "Au", "relative_intensity": 6, "raman_active": false, "kinetic_energy": "F 94%"}, {"frequency_cm-1": 338, "symmetry": "Ag", "relative_intensity": null, "raman_active": true, "kinetic_energy": "F 99%"}, {"frequency_cm-1": 359, "symmetry": "Ag", "relative_intensity": null, "raman_active": true, "kinetic_energy": "F 99%"}, {"frequency_cm-1": 396, "symmetry": "Au", "relative_intensity": 80, "raman_active": false, "kinetic_energy": "F 57%, Cr 42%", "motion": "stretches Cr–F antisymmetrically"}, {"frequency_cm-1": 440, "symmetry": "Ag", "relative_intensity": null, "raman_active": true, "kinetic_energy": "F 99%", "motion": "stretches Cr–F symmetrically"}, {"frequency_cm-1": 472, "symmetry": "Au", "relative_intensity": 70, "raman_active": false, "kinetic_energy": "F 58%, Cr 42%", "motion": "stretches Cr–F antisymmetrically"}]}, "structure": {"cell": {"a": 4.206, "b": 5.791, "c": 8.183, "alpha": 84.85, "beta": 88.72, "gamma": 84.75}, "sites": [["Ba", "1a", 0, 0, 0], ["Sr", "2i", 0.4934, 0.4789, 0.2617], ["Cr", "1b", 0, 0, 0.5], ["F", "2i", 0.0323, 0.3171, 0.7547], ["F", "2i", 0.0517, 0.1885, 0.2885], ["F", "2i", 0.3889, 0.7734, 0.478], ["F", "2i", 0.4842, 0.2676, 0.0128]], "relaxed_in": "r²SCAN+U (U = 1 eV on Cr)", "starting_structure": "a calculated one from the Alexandria database"}, "ground_state": {"method": "r²SCAN+U", "program": "dft", "energy_above_hull_meV_per_atom": 80, "magnetic_order": "ferromagnetic", "kind_of_order_is_decided_in_this_method": false}, "notes_on_the_results": {"notes": ["The Born charges, as means over directions and each element's atoms, are 2.60 for Ba, 2.44 for Sr, 2.08 for Cr and −1.20 for F. A line's dipole needn't follow from the mean Born charges, since their principal values run from 1.40 to 2.54 for Cr and from −1.53 to −0.86 for F.", "The remaining notes are on the crystal's structure and ground state.", "The lowest calculated mixture of competing phases rests on the fitted energy of Cr, with which that metal's compounds are usually off by 0.1 eV for each of its atoms, and seldom by over 0.3. Alloys and other metal-rich compounds of Cr are left out in r²SCAN+U, and one of them might lower the mixture.", "The magnetic order is undecided, since the lowest states are too close to rank with confidence."]}, "run_times": {"this_property": ["r²SCAN+U finite-difference Γ-point phonons with their ground state (12 atoms, 48 k-points, spin-polarised): 96 s on 16 vCPUs (AMD EPYC).", "r²SCAN+U single point with Berry-phase polarisation, 37 runs (12 atoms, 72 k-points, spin-polarised): 9 to 37 s each on 16 vCPUs, summing to 11 min.", "HSE06 single point (12 atoms, 18 k-points, spin-polarised): 57 s on 16 vCPUs (AMD EPYC).", "HSE06 DFPT permittivity and Born charges with their ground state (12 atoms, 18 k-points, further k-points of its own for the field's response, spin-polarised): 5.1 min on 16 vCPUs (Intel Xeon).", "Together these used 5.1 vCPU-hours."]}}